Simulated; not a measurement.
{"formula": "Sc2Hf2Rh3", "space_group": "R-3m", "property": "plasma frequency and Fermi velocity", "method": {"name": "r²SCAN", "program": "The DFT code and BoltzTraP2 26.3.1", "known_error": "In our tests on 28 metals, its plasma frequencies missed the measured ones by 13% in the median and were mostly too high, most of all in the magnets Fe and FeSn, at 1.7 and 2.6 times the measured."}, "notes": ["BoltzTraP2 interpolated the bands from 1248 irreducible k-points. The sums over the Fermi surface are at 300 K, without spin–orbit coupling. The plasma frequency is Drude's, unscreened. All electrons are taken to have one mean free path λ, which isn't calculated. Correlations that make electrons heavier are left out."], "values": {"plasma_frequency_eV": 4.08, "rms_fermi_velocity_1e5_m_per_s": 5.76, "resistivity_times_mean_free_path_1e-16_ohm_m2": 17.9, "lowest_plasma_frequency_eV": 3.27, "highest_plasma_frequency_eV": 4.43, "resistivity_times_mean_free_path_along_best_axis_1e-16_ohm_m2": 15.2, "resistivity_times_mean_free_path_along_worst_axis_1e-16_ohm_m2": 27.8}, "structure": {"cell": {"a": 4.516, "c": 22.528}, "sites": [["Sc", "6c", 0, 0, 0.1282], ["Hf", "6c", 0, 0, 0.3785], ["Rh", "3a", 0, 0, 0], ["Rh", "6c", 0, 0, 0.255]], "relaxed_in": "r²SCAN", "starting_structure": "a calculated one from the Alexandria database"}, "ground_state": {"method": "r²SCAN", "program": "dft", "energy_above_hull_meV_per_atom": 25, "magnetic_order": "none"}, "notes_on_the_results": {"notes": ["The plasma frequency is 4.43 eV in the ab plane and 3.27 along c, with a root mean square of 4.08. On their own k-mesh, these sums have 0.36 states per eV and atom at the Fermi level.", "The resistivity times λ is 15.2 × 10⁻¹⁶ Ω m² in the ab plane and 27.8 along c, with a harmonic mean of 17.9."]}, "run_times": {"this_property": ["r²SCAN single point with band energies, 2 runs (7 atoms, 392 k-points): 16 s (bands at 58 k-points) and 24 s (bands at 169 k-points) on 4 vCPUs (AMD EPYC).", "r²SCAN single point with band energies, 5 runs (7 atoms, 392 k-points): from 13 s to 26 s (both of those: bands at 320 k-points) on 16 vCPUs, summing to 96 s.", "BoltzTraP2, band interpolation and Boltzmann transport, 4 runs (7 atoms, 3 bands): from 4 s (58 irreducible k-points) to 12 s (1,248 irreducible k-points) on 4 vCPUs (AMD EPYC), summing to 24 s.", "Together these used 30 vCPU-minutes."]}}